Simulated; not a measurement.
{"formula": "La2Ni3Cu", "space_group": "Fmmm", "property": "orbital make-up of the electronic states", "method": {"name": "r²SCAN, with Löwdin's projections of the states", "program": "our DFT code", "known_error": "In our tests on 61 crystals, our DFT code and VASP agreed within 0.05 eV on a centre and 1 point on a share nine times in ten, but another choice of orbitals often changes a share by 10 to 60% of itself, and typically moves a centre by 0.1 eV, or by 0.3 for an early metal's d and 0.7 for a metal's p."}, "notes": ["Our DFT code projects the states on free atoms' orbitals, made orthogonal by Löwdin's method, and our own script averages over energy, so counts and shares are approximate.", "A shell's centre is the mean energy of the middle 80% of its filled states, over all its element's atoms, and its marks are the means around their 10% and 90% points. Its count includes its share of the bonds, so a formally empty shell has one too.", "Energies are from the Fermi level, and states are counted down to −12 eV, or −17 for La 5d. A shell may have gaps between its marks, so its centre is a mean and needn't be a level. Weight in a distant band can pull a mark far out, and the centre too.", "Densities of states are of both spins, and are converged to about 5%, except beside narrow peaks and in dips. Those at the Fermi level are averaged over about 0.1 eV, so beside a steep edge they take in its tail.", "The rest of the states lies in shells that aren't named, such as most elements' outer s, or in no orbital, as between the atoms. Most metals' empty p shells aren't projected on, so their neighbours' counts and shares take in part of that weight.", "The d shell of La is wide enough to take in part of the neighbours' states, so its weight in the filled states and at the Fermi level can be too high.", "The f shell of La is empty in the free atom, so its count is mixed in from other states, and its weight in the filled states and at the Fermi level depends much on the projection."], "caution": "The crystal's structure or ground state is in some doubt; see the notes after the results.", "values": {"filled_shells": {"La 5d": {"electrons_per_atom": 2.3, "centre_eV": -2.45, "lower_mark_eV": -4.4, "upper_mark_eV": -0.6}, "La 4f": {"electrons_per_atom": 0.2, "centre_eV": -1.81, "lower_mark_eV": -3.4, "upper_mark_eV": -0.5}, "Ni 3d": {"electrons_per_atom": 8.9, "centre_eV": -1.78, "lower_mark_eV": -2.9, "upper_mark_eV": -0.8}, "Cu 3d": {"electrons_per_atom": 9.7, "centre_eV": -3.31, "lower_mark_eV": -3.7, "upper_mark_eV": -2.1}}, "states_at_the_fermi_level_per_eV_per_atom": 0.51, "mean_states_per_eV_per_atom_in_ranges_from_the_fermi_level": {"−1.5 to 0 eV": 1.5, "−0.3 to 0 eV": 0.66, "0 to 0.3 eV": 0.71, "0 to 1.5 eV": 0.9}, "shares_at_the_fermi_level_percent": {"La 5d": 38, "Ni 3d": 37, "Cu 3d": 3, "La 4f": 3, "the rest": 20}, "states_at_the_fermi_level_per_eV_per_atom_of_its_element": {"La 5d": 0.58, "La 4f": 0.042, "Ni 3d": 0.37, "Cu 3d": 0.092}}, "structure": {"cell": {"a": 7.972, "b": 8.245, "c": 14.22}, "sites": [["La", "8f", 0.25, 0.25, 0.25], ["La", "8g", 0.25, 0, 0], ["Ni", "8i", 0, 0, 0.1639], ["Ni", "16m", 0, 0.2459, 0.0822], ["Cu", "8i", 0, 0, 0.3333]], "relaxed_in": "r²SCAN", "starting_structure": "a calculated one from the Alexandria database"}, "ground_state": {"method": "r²SCAN", "program": "our DFT code", "energy_above_hull_meV_per_atom": 21, "magnetic_order": "antiferromagnetic", "kind_of_order_is_decided_in_this_method": false}, "notes_on_the_results": {"notes": ["Within 1.5 eV of the Fermi level the density of states, per eV and atom and averaged over about 0.1 eV, is highest (2.83) at −1.25 eV. It stays above half of that from −2.73 to −0.88 eV, which reaches beyond those 1.5 eV. Within 1.5 eV of the Fermi level it is lowest (0.51) at the Fermi level.", "The remaining notes are on the crystal's structure and ground state.", "The magnetic order is undecided, since the lowest states are too close to rank with confidence. DFT often gives a metal weak moments that the real one lacks, so this one's may not be real."]}, "run_times": {"this_property": ["Our DFT code, r²SCAN single point with density of states (24 atoms, 5×5×5 k-mesh, 9×9×9 k-mesh for the density of states, spin-polarised): 3.2 min on 16 vCPUs (AMD EPYC)."]}}